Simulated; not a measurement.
{"formula": "SrAg8Ga4", "space_group": "I4/mmm", "property": "plasma frequency and Fermi velocity", "method": {"name": "r²SCAN", "program": "The DFT code and BoltzTraP2 26.3.1", "known_error": "In our tests on 28 metals, its plasma frequencies missed the measured ones by 13% in the median and were mostly too high, most of all in the magnets Fe and FeSn, at 1.7 and 2.6 times the measured."}, "notes": ["BoltzTraP2 interpolated the bands from 1570 irreducible k-points. The sums over the Fermi surface are at 300 K, without spin–orbit coupling. The plasma frequency is Drude's, unscreened. All electrons are taken to have one mean free path λ, which isn't calculated. Correlations that make electrons heavier are left out."], "values": {"plasma_frequency_eV": 5.28, "rms_fermi_velocity_1e5_m_per_s": 8.37, "resistivity_times_mean_free_path_1e-16_ohm_m2": 16.0, "lowest_plasma_frequency_eV": 4.75, "highest_plasma_frequency_eV": 6.21, "resistivity_times_mean_free_path_along_best_axis_1e-16_ohm_m2": 11.8, "resistivity_times_mean_free_path_along_worst_axis_1e-16_ohm_m2": 19.4}, "structure": {"cell": {"a": 9.472, "c": 5.287}, "sites": [["Sr", "2a", 0, 0, 0], ["Ag", "8i", 0.3517, 0, 0], ["Ag", "8j", 0.2799, 0.5, 0], ["Ga", "8f", 0.25, 0.25, 0.25]], "relaxed_in": "r²SCAN", "starting_structure": "a calculated one from the Alexandria database"}, "ground_state": {"method": "r²SCAN", "program": "dft", "energy_above_hull_meV_per_atom": 49, "magnetic_order": "none"}, "notes_on_the_results": {"notes": ["The plasma frequency is 4.75 eV in the ab plane and 6.21 along c, with a root mean square of 5.28. On their own k-mesh, these sums have 0.28 states per eV and atom at the Fermi level.", "The resistivity times λ is 19.4 × 10⁻¹⁶ Ω m² in the ab plane and 11.8 along c, with a harmonic mean of 16.0."]}, "run_times": {"this_property": ["r²SCAN single point with band energies (13 atoms, 180 k-points, bands at 42 k-points): 37 s on 4 vCPUs (Intel Xeon).", "r²SCAN single point with band energies, 9 runs (13 atoms, 180 k-points): from 10 s (bands at 110 k-points) to 49 s (bands at 785 k-points) on 16 vCPUs, summing to 4.1 min.", "BoltzTraP2, band interpolation and Boltzmann transport, 5 runs (13 atoms, 6 bands): from 11 s (42 irreducible k-points) to 35 s (1,570 irreducible k-points) on 4 vCPUs (AMD EPYC), summing to 96 s.", "Together these used 75 vCPU-minutes."]}}